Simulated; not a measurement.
{"formula": "Y4Rh9Ge5", "space_group": "R-3m", "property": "phonon-limited electrical resistivity", "method": {"name": "Harmonic phonons and their coupling to the electrons by linear response in r²SCAN, without spin–orbit coupling, and then the Boltzmann equation, whose result our own script scales to the converged plasma energy", "program": "dft", "known_error": "In our tests it gave 0.35 to 1.6 times the measured resistivities of 37 compounds, and typically 0.85 times."}, "notes": ["The mesh of phonons stands for a supercell 11 Å wide. The electrons' smearing of 0.4 eV, with which the phonons were calculated, can hide a weak charge-density wave. For the sums over the Fermi surface, the phonons and their coupling were interpolated onto a much denser mesh.", "The resistivity that is given without an axis is the inverse of the conductivity's mean over directions, the mean free path is a mean too, and the plasma energy a root mean square.", "In our tests on 20 superconductors, λ in r²SCAN was typically 1.5 times the value inferred from experiment."], "caution": "Some of these results are doubtful; see the notes after them.", "values": {"resistivity_300K_microohm_cm": 49, "resistivity_by_axis_300K_microohm_cm": {"a": 110, "c": 23}, "resistivity_rise_300K_percent_per_K": 0.35, "resistivity_77K_microohm_cm": 9.1, "resistivity_of_8nm_wire_along_best_of_three_axes_300K_microohm_cm": 30, "current_weighted_mean_free_path_300K_nm": 4.1, "drude_lifetime_300K_fs": 8.5, "electronic_thermal_conductivity_by_wiedemann_franz_300K_W_per_m_K": 15, "plasma_energy_eV": 3.4, "plasma_energy_by_axis_eV": {"a": 2.4, "c": 5.0}, "root_mean_square_fermi_speed_1e6_m_per_s": 0.39, "states_of_both_spins_at_fermi_level_per_eV_per_atom": 0.49, "electron_phonon_coupling_lambda": 0.5, "transport_electron_phonon_coupling": 0.52, "phonon_energy_below_which_half_of_the_transport_coupling_lies_meV": 12, "phonon_energy_below_which_half_of_the_resistivity_at_77K_lies_meV": 10}, "structure": {"cell": {"a": 5.537, "c": 34.576}, "sites": [["Y", "6c", 0, 0, 0.3522], ["Y", "6c", 0, 0, 0.4497], ["Rh", "9d", 0.5, 0, 0.5], ["Rh", "18h", 0.1655, 0.8345, 0.7236], ["Ge", "3a", 0, 0, 0], ["Ge", "6c", 0, 0, 0.1112], ["Ge", "6c", 0, 0, 0.222]], "relaxed_in": "r²SCAN", "starting_structure": "a calculated one from the Materials Cloud three-dimensional crystals database, as copied in the data set Massive Atomic Diversity"}, "ground_state": {"method": "r²SCAN", "program": "dft", "energy_above_hull_meV_per_atom": 13, "magnetic_order": "none"}, "notes_on_the_results": {"notes": ["In μΩ cm, the resistivity is 1207 times the transport coupling, λ_tr, over the square of the plasma energy in eV, times 0.97 for how fully 300 K excites the phonons, and times 0.94 for the rest: the current favours the states that scatter least, and the bands change within kT of the Fermi level. The rise with temperature and the value at 77 K are by Ziman's formula, which at 77 K lay 10 to 80% above the full Boltzmann equation in our tests.", "The wire is a square one along c, the best of three directions at right angles, whose walls scatter every electron diffusely. Wires in other directions may differ: in our two tests on cubic metals, they gave up to 7% more in NiAl, and about twice as much in ReO₃.", "The mean free path isn't scaled to the converged plasma energy, and its convergence with the mesh for the Fermi surface wasn't checked. With an eighth of the points on the mesh for the Fermi surface, the resistivity comes out 2% lower, and the wire's differs by 1%. The density of states on the mesh for the Fermi surface is 3% above the converged one, so λ is probably about as much too high. The figure that is given for the states at the Fermi level is the converged one, and not the mesh's. The phonons' own mesh wasn't refined. At q = (0, 0, 1.5) and q = (0.5, 0, 0.5) in the reciprocal axes of the cell that is given, where a distortion would double the primitive cell, the phonons are merely interpolated, so an instability there could be missed.", "The Fermi level lies on a narrow peak, where the density of states is 29% above its mean over about 0.2 eV either way. The smeared phonons don't feel that peak, and scattering would wash it out, so λ may be too high."]}, "run_times": {"this_property": ["r²SCAN single point (18 atoms, 32 k-points): 9 s on 4 vCPUs (AMD EPYC).", "r²SCAN single point (18 atoms, 392 k-points): 15 s on 16 vCPUs (AMD EPYC).", "r²SCAN relaxation (18 atoms, 196 k-points, 3 steps): 13 s on 16 vCPUs (Intel Xeon).", "r²SCAN DFPT electron–phonon coupling with its ground state, Boltzmann resistivity and Eliashberg equations (18 atoms, 108 k-points, 4-point q-mesh, 2,048-point fine k- and q-mesh): 61 min on 60 vCPUs (Intel Xeon).", "Together these used 61 vCPU-hours."]}}